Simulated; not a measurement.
{"conductor": "Ru (hcp)", "boundary": "(33-68)[1-100] symmetric tilt boundary", "disorientation_deg": 80, "series": ["The resistance of grain boundaries in Ru (hcp): symmetric tilt about [1-100]", "The resistance of the (33-68)[1-100] symmetric tilt boundary in hcp conductors"], "method": "Landauer transmission at zero bias between two semi-infinite perfect crystals, from plane-wave PAW DFT in our DFT code, in r²SCAN, PBEsol and LAK (the meta-GGA of Lebeda, Aschebrock and Kümmel), all on one structure. The junction's potential comes from a slab of 290 atoms, with about 15 Å or more of each crystal, k-points that span 38 Å or more, a Gaussian smearing of 0.1 eV and no search for lower electronic states. Each crystal's potential comes from a bulk run of its own. The plane waves fade out smoothly around 450 eV in r²SCAN, 360 eV in PBEsol and 570 eV in LAK. The conductance per area, G, is averaged over the electrons' energies at 300 K, with the atoms at rest, and is summed over 141 inequivalent k-points in r²SCAN, which the program refined. With G₁ and G₂ the perfect crystals' ballistic conductances, the specific resistance is 1/G − (1/G₁ + 1/G₂)/2, a formula that takes the arriving electrons' directions to be randomised. 1 fΩ m² is 10⁻¹⁵ Ω m². In r²SCAN, PBEsol and LAK we left out the program's second self-consistent run, at 300 K and on refined k-points.", "structure_found_by": "The clean boundary is flat, ordered and at 0 K. 1,142 trials on interatomic potentials, ranked by the learned potential PET-MAD, proposed its forms. r²SCAN relaxed the best in a periodic bicrystal, whose boundaries are about 14 Å apart, and this is the lowest that ended soundly, or the simplest that ties with it. It was then set between two perfect crystals at r²SCAN's lattice, which were held at the offset of that bicrystal's grains, and r²SCAN relaxed the 20 Å between them again, in a slab with about 7 Å or more of each.", "tests": "On 15 ordered grain boundaries in 11 conductors, 25 Å of each crystal in the slab changed the resistance by at most 0.5%. Relaxing a region about 10 Å thicker around each of those boundaries changed its resistance by at most 2%. As a second code, SIESTA with TBtrans repeated 200 of our smaller ordered boundaries in PBEsol, on the same structures and by the same formula. Of those, 95 had a guest, and 183 were drawn at random. It gave no result on 2 more. Our DFT code's whole resistance differed from SIESTA's by a median 1.3%, and by at most 20%.", "lab_check": "This method missed its lab check. As a share of what measured polycrystals show for each boundary crossed, which is itself uncertain by up to twofold, the median resistance of clean coincidence boundaries was about 90% in Al, 20% in Cu and 20% in Ni. Against less certain measurements it was about 50% in Au and 80% in Mo. Aluminium's coherent twin resisted 9 times as much as in its one measurement, in each of two programs. Earlier studies by this method missed too, as real boundaries in bulk metals resisted more than the calculated ones.", "doubts": ["Some of these results are doubtful; see the notes after them."], "results": {"r²SCAN": {"specific_resistance_fOhm_m2": 0.656, "conductance_per_fOhm_m2": 0.8094, "perfect_crystal's_ballistic_conductance_per_fOhm_m2": 1.73, "percent_of_channels_reflected": 53.1, "program's_estimate_of_the_k_sum's_error_in_the_conductance_percent": 0.9}, "PBEsol": {"specific_resistance_fOhm_m2": 0.655, "conductance_per_fOhm_m2": 0.8088, "perfect_crystal's_ballistic_conductance_per_fOhm_m2": 1.72, "percent_of_channels_reflected": 53.0, "program's_estimate_of_the_k_sum's_error_in_the_conductance_percent": 0.9}, "LAK": {"specific_resistance_fOhm_m2": 0.667, "conductance_per_fOhm_m2": 0.8033, "perfect_crystal's_ballistic_conductance_per_fOhm_m2": 1.73, "percent_of_channels_reflected": 53.6, "program's_estimate_of_the_k_sum's_error_in_the_conductance_percent": 1.0}}, "range_across_methods_as_percent_of_their_mean": 1.8, "resistivity_that_one_such_boundary_across_a_line_every_10_nm_would_add_uOhm_cm": {"r²SCAN": 6.56, "PBEsol": 6.55, "LAK": 6.67}, "copper_calculated_likewise": {"boundary": "Σ5 (210)[001] symmetric tilt boundary", "specific_resistance_fOhm_m2": {"r²SCAN": 0.142, "PBEsol": 0.14, "LAK": 0.146}, "this_boundary's_over_that": {"r²SCAN": 4.6, "PBEsol": 4.7, "LAK": 4.6}}, "the_boundary": {"about": "In r²SCAN, for the clean boundary in the periodic bicrystal. A bond joins atoms within 3.24 Å. An atom is disturbed if its neighbours lie, as a root mean square, over a tenth of the shortest bond from their places in either grain.", "lattice_constants_A": [2.704, 2.704, 4.262], "energy_J_m2": 2.053, "excess_volume_A3_per_A2": 0.32, "repeat's_area_A2": 78.4, "the_boundary's_plane_is": "a mirror", "disturbed_atoms_per_nm2": 28.0, "net_bonds_missing_per_nm2": 12.7, "shortest_distances_A": {"bicrystal": {"Ru–Ru": 2.28}, "bulk": {"Ru–Ru": 2.64}}}, "its_electrons": {"method": "r²SCAN", "percent_reflected_at_0.15_eV_below_the_Fermi_level_at_it_and_0.15_eV_above": [53, 53, 54], "least_and_most_Bader_charge_e": {"between_the_crystals": {"Ru": [-0.03, 0.02]}, "in_the_lower_crystal": {"Ru": 0.0}}}, "structure": {"repeat_in_the_plane_A": [[4.6836, 0.0, 0.0], [0.0, 16.7482, 0.0]], "lower_crystal": {"fills_the_heights_below_A": 3.773, "vectors_A": [[4.6836, 0.0, 0.0], [0.0, 16.7482, 0.0], [-2.3418, 5.8738, 0.3441]], "atoms_A": [["Ru", 2.732, 1.25, 6.698], ["Ru", 4.293, -0.377, 8.074]]}, "atoms_between_A": [["Ru", 4.294, 12.879, 3.943], ["Ru", 2.732, 4.505, 3.943], ["Ru", 1.952, 2.01, 4.281], ["Ru", 0.39, 10.384, 4.281], ["Ru", 4.295, 7.884, 4.638], ["Ru", 2.73, 16.258, 4.638], ["Ru", 1.95, 13.761, 4.976], ["Ru", 0.392, 5.387, 4.976], ["Ru", 4.292, 2.882, 5.316], ["Ru", 2.734, 11.257, 5.316], ["Ru", 1.953, 8.759, 5.661], ["Ru", 0.389, 0.385, 5.661], ["Ru", 4.292, 14.624, 6.014], ["Ru", 2.733, 6.25, 6.014], ["Ru", 1.955, 3.756, 6.348], ["Ru", 0.387, 12.131, 6.348], ["Ru", 4.3, 9.635, 6.692], ["Ru", 2.725, 1.261, 6.692], ["Ru", 0.394, 7.129, 7.043], ["Ru", 1.948, 15.503, 7.043], ["Ru", 4.294, 4.622, 7.391], ["Ru", 2.731, 12.996, 7.391], ["Ru", 1.954, 10.507, 7.728], ["Ru", 0.388, 2.133, 7.728], ["Ru", 2.745, 8.0, 8.063], ["Ru", 4.28, 16.374, 8.063], ["Ru", 0.39, 13.862, 8.413], ["Ru", 1.951, 5.488, 8.413], ["Ru", 2.726, 2.997, 8.772], ["Ru", 4.299, 11.371, 8.772], ["Ru", 1.95, 0.527, 9.101], ["Ru", 0.392, 8.901, 9.101], ["Ru", 2.724, 14.743, 9.435], ["Ru", 4.302, 6.369, 9.435], ["Ru", 0.402, 3.858, 9.805], ["Ru", 1.94, 12.232, 9.805], ["Ru", 2.748, 9.778, 10.146], ["Ru", 4.277, 1.404, 10.146], ["Ru", 1.941, 7.264, 10.393], ["Ru", 0.401, 15.639, 10.393], ["Ru", 2.755, 4.67, 10.863], ["Ru", 4.271, 13.044, 10.863], ["Ru", 1.931, 2.262, 11.289], ["Ru", 0.411, 10.636, 11.289], ["Ru", 2.71, 16.507, 11.466], ["Ru", 4.315, 8.133, 11.466], ["Ru", 0.444, 5.592, 11.856], ["Ru", 1.898, 13.966, 11.856], ["Ru", 4.268, 3.133, 12.413], ["Ru", 2.758, 11.507, 12.413], ["Ru", 0.343, 0.617, 12.487], ["Ru", 1.998, 8.991, 12.487], ["Ru", 4.235, 14.815, 12.596], ["Ru", 2.791, 6.441, 12.596], ["Ru", 0.462, 7.324, 13.739], ["Ru", 1.88, 15.698, 13.739], ["Ru", 2.682, 1.456, 13.739], ["Ru", 4.343, 9.83, 13.739], ["Ru", 0.478, 12.358, 13.739], ["Ru", 1.864, 3.983, 13.739], ["Ru", 4.235, 14.815, 14.883], ["Ru", 2.791, 6.441, 14.883], ["Ru", 0.343, 0.617, 14.992], ["Ru", 1.998, 8.991, 14.992], ["Ru", 2.758, 11.507, 15.066], ["Ru", 4.268, 3.133, 15.066], ["Ru", 0.444, 5.592, 15.623], ["Ru", 1.898, 13.966, 15.623], ["Ru", 2.71, 16.507, 16.013], ["Ru", 4.315, 8.133, 16.013], ["Ru", 1.931, 2.262, 16.19], ["Ru", 0.411, 10.636, 16.19], ["Ru", 4.271, 13.044, 16.616], ["Ru", 2.755, 4.67, 16.616], ["Ru", 0.401, 15.639, 17.086], ["Ru", 1.941, 7.264, 17.086], ["Ru", 2.748, 9.778, 17.333], ["Ru", 4.277, 1.404, 17.333], ["Ru", 0.402, 3.858, 17.674], ["Ru", 1.94, 12.232, 17.674], ["Ru", 4.302, 6.369, 18.044], ["Ru", 2.724, 14.743, 18.044], ["Ru", 0.392, 8.901, 18.378], ["Ru", 1.95, 0.527, 18.378], ["Ru", 4.299, 11.371, 18.707], ["Ru", 2.726, 2.997, 18.707], ["Ru", 1.951, 5.488, 19.066], ["Ru", 0.39, 13.862, 19.066], ["Ru", 2.745, 8.0, 19.416], ["Ru", 4.28, 16.374, 19.416], ["Ru", 0.388, 2.133, 19.751], ["Ru", 1.954, 10.507, 19.751], ["Ru", 4.294, 4.622, 20.088], ["Ru", 2.731, 12.996, 20.088], ["Ru", 1.948, 15.503, 20.436], ["Ru", 0.394, 7.129, 20.436], ["Ru", 2.725, 1.261, 20.787], ["Ru", 4.3, 9.635, 20.787], ["Ru", 0.387, 12.131, 21.131], ["Ru", 1.955, 3.756, 21.131], ["Ru", 2.733, 6.25, 21.465], ["Ru", 4.292, 14.624, 21.465], ["Ru", 0.389, 0.385, 21.818], ["Ru", 1.953, 8.759, 21.818], ["Ru", 2.734, 11.257, 22.162], ["Ru", 4.292, 2.882, 22.162], ["Ru", 0.392, 5.387, 22.503], ["Ru", 1.95, 13.761, 22.503], ["Ru", 2.73, 16.258, 22.841], ["Ru", 4.295, 7.884, 22.841], ["Ru", 0.39, 10.384, 23.198], ["Ru", 1.952, 2.01, 23.198], ["Ru", 2.732, 4.505, 23.536], ["Ru", 4.294, 12.879, 23.536]], "upper_crystal": {"fills_the_heights_above_A": 23.706, "vectors_A": [[-4.6836, 0.0, 0.0], [0.0, -16.7482, 0.0], [2.3418, -5.8738, 0.3441]], "atoms_A": [["Ru", 1.952, 15.498, 20.437], ["Ru", 0.39, 17.125, 21.814]]}}, "notes_on_the_results": {"doubts": ["In the transmission's longer slab r²SCAN leaves a force of 0.14 eV/Å on a relaxed atom."]}, "run_times": ["r²SCAN relaxation between two leads, in our DFT code (194 atoms): 18 s on one H100.", "r²SCAN transmission in our DFT code (290 atoms): 257 s on one H100.", "PBEsol transmission in our DFT code (290 atoms): 226 s on one H100.", "LAK transmission in our DFT code (290 atoms): 320 s on one H100."]}